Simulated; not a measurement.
{"material": "amorphous Si₆₅Na₂₂Ba₁₃ oxide", "nominal_atomic_percent": {"Ba": 5.12, "Na": 8.66, "O": 60.63, "Si": 25.59}, "how_its_cells_were_made": "The learned potential PET-MAD-S 1.6 cooled 6 melts of about 99 atoms (starting temperature 3700 to 4200 K) at 81 to 93 K/ps, with its pressure corrected to DFT's, to 45% of their starting temperature, and then to 300 K in a few ps. VASP, in r²SCAN+rVV10 without spin, then relaxed each glass's atoms and volume at 0 K. Springs kept the hot anions from pairing. So fast a quench leaves more disorder than a real glass has, and the composition may really crystallise or unmix.", "cell": "Number 3 of 6. One cell's values scatter about the glass's.", "atoms_in_the_cell": {"Ba": 5, "Na": 10, "O": 62, "Si": 26}, "structure": {"method": "A learned potential's quench, last relaxed in r²SCAN+rVV10 by our DFT code.", "cubic_cell_side_angstrom": 11.51, "positions_angstrom": {"Ba": [[4.99, 2.59, 7.12], [11.51, 2.65, 2.36], [7.57, 6.66, 2.18], [4.63, 4.52, 3.76], [5.56, 8.66, 5.64]], "Na": [[1.83, 9.09, 6.87], [5.04, 9.08, 2.0], [8.66, 2.91, 6.88], [3.89, 0.91, 2.65], [2.24, 1.05, 10.57], [11.49, 6.63, 0.93], [5.02, 10.98, 9.63], [10.58, 1.15, 10.38], [7.97, 2.57, 3.76], [5.86, 7.69, 10.28]], "O": [[6.96, 11.22, 11.0], [7.86, 5.94, 6.82], [10.62, 7.29, 3.5], [2.34, 1.45, 6.97], [8.48, 11.31, 3.92], [3.85, 9.62, 3.72], [8.74, 9.74, 1.8], [2.4, 8.14, 9.86], [3.74, 1.66, 4.78], [11.04, 3.74, 9.92], [11.38, 2.44, 6.99], [0.01, 5.27, 4.88], [6.98, 8.99, 3.53], [7.89, 8.89, 10.25], [1.58, 3.45, 11.4], [7.57, 6.58, 11.17], [8.34, 11.2, 8.8], [8.98, 7.24, 8.84], [1.54, 5.75, 7.01], [3.65, 6.17, 8.42], [7.0, 3.83, 5.41], [2.64, 5.33, 1.46], [0.5, 0.78, 0.68], [1.9, 10.98, 2.55], [10.46, 5.66, 7.27], [1.98, 10.28, 11.47], [1.77, 3.27, 8.72], [0.73, 0.84, 9.0], [0.97, 1.68, 4.74], [10.03, 2.66, 4.62], [2.66, 2.83, 2.22], [3.94, 6.35, 10.94], [7.12, 4.02, 1.92], [11.33, 9.82, 1.41], [5.22, 1.27, 0.69], [9.89, 8.16, 0.06], [5.99, 10.43, 7.7], [4.87, 6.73, 1.95], [3.9, 4.84, 6.14], [10.38, 0.35, 5.8], [8.89, 5.51, 4.42], [6.54, 3.07, 10.87], [4.43, 1.75, 9.72], [4.45, 9.35, 11.14], [4.16, 3.62, 0.16], [2.17, 10.97, 5.23], [7.84, 1.64, 1.13], [10.54, 4.99, 2.35], [9.01, 3.56, 11.42], [6.4, 6.29, 4.61], [9.57, 10.74, 11.06], [8.24, 10.34, 6.34], [10.01, 5.99, 10.74], [1.19, 8.9, 4.0], [10.19, 9.53, 4.73], [7.21, 1.24, 6.99], [3.33, 7.54, 6.22], [0.04, 7.67, 5.97], [2.61, 7.92, 0.97], [1.53, 5.63, 9.99], [8.77, 4.56, 8.88], [6.53, 11.12, 2.15]], "Si": [[2.35, 10.05, 3.85], [9.01, 5.91, 7.95], [8.18, 10.45, 10.2], [7.48, 5.36, 5.31], [10.38, 5.65, 3.77], [7.35, 11.23, 7.45], [3.17, 6.08, 6.82], [9.32, 10.78, 5.24], [7.58, 3.23, 0.63], [5.05, 2.44, 11.0], [3.6, 6.59, 1.03], [6.68, 0.54, 0.85], [1.11, 1.94, 7.96], [2.85, 6.56, 9.74], [7.7, 10.25, 2.94], [0.16, 6.06, 6.3], [8.82, 7.35, 10.51], [2.92, 8.97, 11.22], [9.65, 4.52, 10.28], [11.02, 1.83, 5.51], [9.9, 9.63, 0.71], [1.03, 10.89, 1.16], [2.77, 3.76, 0.97], [1.11, 4.07, 9.95], [11.27, 8.38, 4.51], [2.39, 1.1, 5.37]]}}, "density": {"method": "The volume that VASP's r²SCAN+rVV10 gave after the learned potential's quench.", "known_error": "It was 4% from the measured density (root mean square) in 45 oxide glasses and dense films.", "g_per_cm3": 2.87}, "thermal_conductivity": {"method": "Calculated by the harmonic theory of Allen and Feldman, in r²SCAN+rVV10 without spin, by our plane-wave PAW DFT code. That relaxed the cell's atoms again at its volume, to 0.003 eV/Å, and found its force constants by perturbation theory, at 500 eV and Γ. They were interpolated to 4×4×4 wavevectors, with the long-ranged forces of the Born charges. A mode's diffusivity sums its couplings to the others by the heat flux, and we gave that sum's delta function a Gaussian's standard deviation of 1.2 meV, which is four spacings of the lower half of the modes. The modes have Bose–Einstein statistics, and the structure is frozen at every temperature. Anharmonicity, the long free paths of sound waves, any electrons' heat and a film's interfaces are left out.", "known_error": "It usually reads low, and it failed its check on films. For about 55 bulk oxide glasses at room temperature, it gave a median 0.8 of the measured value, and 0.65 to 1.1 for eight in ten. About a quarter of those were measured as diffusivities, which we multiplied by our own heat capacities. For 19 oxide and nitride films the median was 0.8 too, but that range was 0.5 to 1.6, and it predicted the changes between one laboratory's films no better than assuming none. In–Zn and In–Ga–Zn oxides read 0.45 to 0.75, and no oxide of Hf or Zr could be checked. Other temperatures are nearly unchecked, and the cold values can be much lower still, as Si₃N₄'s was at 100 K.", "at_300_k_w_per_m_k": 0.628, "along_x_y_and_z_at_300_k_w_per_m_k": [0.548, 0.613, 0.721], "by_temperature_w_per_m_k": {"100 K": 0.352, "150 K": 0.457, "200 K": 0.531, "250 K": 0.585, "300 K": 0.628, "400 K": 0.688, "500 K": 0.727, "600 K": 0.752}}, "dielectric_response": {"method": "Perturbation theory in r²SCAN+rVV10 by our DFT code, on a shifted 2×2×2 mesh, with the ions' part from the harmonic modes at Γ. One soft mode can dominate that part in a cell.", "known_error": "These weren't themselves checked against measurements. In 356 oxide cells both constants were a median 2% above those of a method in VASP, whose static constant erred by about 25% against measured oxides. That one was 1.6 to 1.8 times too high for five of nine films with much La or Zr, and only 0.4 to 0.6 of the four highest measured constants, those of Nb₂O₅, SrTa₂O₆, LaLuO₃ and a bismuth borate.", "electronic_dielectric_constant": 2.37, "static_dielectric_constant": 6.3, "mean_born_charges_e": {"Ba": 2.54, "Na": 1.08, "O": -1.67, "Si": 3.08}}, "run_times": ["r²SCAN+rVV10 relaxation, perturbation theory with a field and Allen–Feldman sums in our DFT code (103 atoms): 531 s on 16 vCPUs (AMD EPYC)."]}